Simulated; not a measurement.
{"property": "migration barrier of a dopant or an impurity", "host": "TiSi2", "host_structure": "C54", "guest": "N", "defect": "interstitial N", "definition": "The highest point of the lowest path that was found on which the guest can travel without end in at least one direction, counted from the defect's lowest form (a form is a relaxed local minimum). As for diffusion in equilibrium, the path needn't pass through that form, though a guest that starts there has to get out of it first. The guest may take a host atom's site while that atom stays beside it (within 3.3 Å for the lowest form, unless the path has a lower one, and about 4.7 Å on the way). It leaves out the energy to form the defect, and any trapping at others.", "method": "Plane-wave PAW DFT in our DFT code, on the host's r²SCAN lattice, with the supercell fixed and all atoms free. Forms were relaxed from many starts and joined by climbing-image elastic bands, in r²SCAN at 420 eV, in 96 sites with 2×2×2 k-points. In all it took 44 relaxations and 48 bands in r²SCAN. r²SCAN's barrier is from single points on the deciding structures, at 520 eV with 4×4×4 k-points. It has no spin polarisation. There is no zero-point, thermal, spin–orbit or added dispersion term.", "known_errors": "r²SCAN missed 13 measured barriers of H, C, N and O in elemental metals by 0.18 eV on average (at worst 0.60 too high). No compound was checked. The search can miss a lower form or path. A second one, with other random starts and twice the effort, moved 3 of 97 barriers by over 0.1 eV. VASP, on the same structures, came within 0.02 eV of 18 r²SCAN barriers of closed-shell defects in hosts with a gap, on average, and 0.11 at worst.", "migration_barrier_eV": {"r2SCAN": 0.93}, "r2SCAN_barrier_is_for_travel": "along [0 1 1]", "directions": {"about": "These are r²SCAN's as relaxed, and those by extent count from form A. Directions and planes are in the conventional cell, and stand for their equivalents, which together may span more dimensions than one path does. All but the lowest had a lighter search, and so are upper bounds.", "r2SCAN_barriers_by_extent_of_travel_eV": {"along [0 1 1]": 0.91, "in all three dimensions": 0.96}}, "path": {"about": "Structures and energies here are r²SCAN's as relaxed, before the final single points, and energies count from form A. A letter stands for all of a form's copies by symmetry, and a hop may be taken either way. Up to five of the lowest forms are listed, with those on the path. Other atoms than those named may lie well off their sites.", "forms": {"A": {"r2SCAN_energy_eV": 0.0, "is": "N between the sites. Nearest to the guest are 2 Si at 1.74 Å and 1 Ti at 1.88 Å."}, "B": {"r2SCAN_energy_eV": 0.6, "is": "N between the sites. Nearest to the guest are 3 Si at 1.81 to 1.92 Å and 1 Ti at 1.89 Å."}, "C": {"r2SCAN_energy_eV": 0.68, "is": "N between the sites. Nearest to the guest are 2 Si at 1.77 to 1.84 Å and 2 Ti at 1.87 to 1.99 Å."}, "D": {"r2SCAN_energy_eV": 0.78, "is": "N between the sites. Nearest to the guest are 3 Si at 1.71 to 2.01 Å."}, "E": {"r2SCAN_energy_eV": 0.86, "is": "N between the sites. Nearest to the guest are 2 Si at 1.69 Å."}}, "hops": [{"hop": 1, "between": ["D", "B"], "largest_moves": "N by 1.0 Å", "r2SCAN_energies_along_it_eV": [0.78, 0.84, 0.91, 0.72, 0.6], "is_the_highest": true}, {"hop": 2, "between": ["D", "E"], "largest_moves": "N by 0.7 Å", "r2SCAN_energies_along_it_eV": [0.78, 0.81, 0.86, 0.86, 0.86]}, {"hop": 3, "between": ["B", "B"], "largest_moves": "N by 1.4 Å", "r2SCAN_energies_along_it_eV": [0.6, 0.79, 0.86, 0.89, 0.75, 0.6]}], "a_sequence_of_hops_that_repeats": [1, 2, 2, 1, 3], "at_the_highest_saddle": "Nearest to the guest are 3 Si at 1.78 to 1.90 Å and 1 Ti at 2.02 Å.", "r2SCAN_top_of_the_lowest_path_found_that_passes_through_A_as_relaxed_eV": 0.96}, "r2SCAN_as_relaxed_by_sites_in_the_supercell_eV": {"96": 0.91}, "structures": {"about": "The cells are the host's r²SCAN ones. The atoms are those within 4.5 Å of the guest, in Å from it, as r²SCAN relaxed them. The saddle needn't lie beside the lowest form.", "space_group": "Fddd (70)", "conventional_cell_ang": [[4.78, 0.0, 0.0], [0.0, 8.231, 0.0], [0.0, 0.0, 8.519]], "supercell_ang": [[0.0, 8.231, -8.519], [0.0, -8.231, -8.519], [-9.56, 8.231, 0.0]], "lowest_form": ["N 0.00 0.00 0.00", "Si 1.33 -0.94 0.60", "Si -1.34 0.93 0.60", "Ti 0.00 0.00 -1.88", "Ti 1.14 1.95 0.40", "Ti -1.15 -1.96 0.40", "Si 0.01 1.35 2.64", "Si -0.02 -1.35 2.64", "Si 2.40 1.35 -1.76", "Si -2.40 -1.35 -1.76", "Si 2.42 -1.36 -1.76", "Si -2.43 1.36 -1.76", "Si 0.00 2.83 -1.76", "Si -0.01 -2.83 -1.76", "Ti 2.40 0.01 2.60", "Ti -2.41 -0.01 2.60", "Si -1.20 3.41 0.38", "Si 1.19 -3.41 0.38", "Si 3.57 0.70 0.41", "Si -3.57 -0.70 0.41", "Ti 3.59 -2.07 0.39", "Ti -3.59 2.07 0.39", "Si 1.22 0.75 -3.94", "Si -1.23 -0.76 -3.94", "Si 2.38 2.78 2.51", "Si -2.38 -2.78 2.51", "Si 2.40 -2.79 2.55", "Si -2.41 2.79 2.55"], "highest_saddle": ["N 0.00 0.00 0.00", "Si 0.80 -1.25 -0.98", "Si -0.74 -0.32 1.59", "Si 0.67 1.67 -0.64", "Ti -1.84 0.32 -0.75", "Si 1.89 1.16 1.51", "Ti 1.76 -1.63 1.40", "Ti -0.59 2.46 1.47", "Ti 3.01 0.37 -0.72", "Si -0.61 1.09 -2.88", "Si -1.83 -2.45 -0.75", "Si -0.61 -2.98 1.41", "Si 1.81 -0.29 -2.90", "Ti -0.64 -1.74 -2.92", "Si -2.98 1.10 1.43", "Ti 0.60 0.39 3.58", "Si -1.79 3.11 -0.70", "Ti -2.98 -1.68 1.42", "Ti 0.58 -3.77 -0.71", "Si 3.03 -2.44 -0.70", "Ti 1.77 2.40 -2.81", "Si -3.01 -0.38 -2.88", "Si -1.88 -1.01 3.65", "Si 0.59 -2.40 3.55", "Si -1.80 1.71 3.58", "Si -4.21 -0.99 -0.71", "Si 3.01 3.16 -0.70", "Si 4.19 -0.34 1.42", "Si 1.81 3.79 1.43"]}, "warnings_in_any_run_including_those_set_aside": {"cutoff_below_recommended": "The cutoff of 420 eV is below the recommended 500 eV.", "neb_end_point": "The last end point is at least 0.160 eV higher than another geometry on the same side of the energy maximum, so the barrier from this end point is underestimated.", "barrier_in_doubt": "The path is highest at an end point, so it has no barrier, to the accuracy of force_tolerance.", "changed_orbitals": "An atom's p, d or f electrons moved to other orbitals or atoms between two SCF runs."}, "run_times": ["a stretch of the search, which is many r²SCAN relaxations and elastic bands, in our DFT code, 4 runs (97 atoms): 970 to 6,499 s each on 16 vCPUs (AMD EPYC).", "r²SCAN single point, at the higher cutoff and on the finer mesh, in our DFT code, 6 runs (97 atoms): 129 to 165 s each on 16 vCPUs (AMD EPYC)."]}